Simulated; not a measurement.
{"formula": "MgCo5MnO12", "space_group": "P1", "property": "relaxed structure and formation energy", "method": {"name": "r²SCAN+U+rVV10 (U = 2.3 eV on Co and 1.7 eV on Mn)", "program": "dft", "known_error": "On oxides and halides with a U in our tests, it missed measured formation enthalpies by 0.03 eV per atom and volumes by 2% on average. Its competing phases and elements may have used any of our builds. Put on one zero, their energies agreed within 0.13 meV per atom in nine of ten, but about one magnetic run in fifty ended in another state."}, "notes": ["The hull is built from a list of measured and predicted phases of these elements, in the same method. Most of those were relaxed by a learned potential and then loosely by DFT, which in a few left the potential's cell as it was.", "The energies of the metals with a U, and of O₂, F₂ and Cl₂, each have a shift that is fitted to measured formation enthalpies.", "A label such as Co1 counts that element's sites, in the structure's order.", "The formation energy is relative to hcp Mg, Co's fitted energy, Mn's fitted energy and O₂'s fitted energy.", "In our tests on oxides, the gap in r²SCAN with a U missed measured ones by 0.5 eV on average, and was about as often too wide as too narrow.", "r²SCAN+U+rVV10 can choose the wrong magnetic order, or give one to a crystal that really has none."], "caution": "Some of these results are doubtful; see the notes after them.", "values": {"formation_energy_eV_per_atom": -1.295, "energy_above_hull_meV_per_atom": 130, "band_gap_eV": 1.4, "density_g_per_cm3": 5.01, "volume_Å3_per_atom": 9.87, "magnetic_order": "ferrimagnetic", "kind_of_order_is_decided_in_this_method": false, "net_moment_μB_per_formula_unit": 2.0, "dimensions_of_bonding": 2, "is_polar": true, "nearest_neighbours_Å": {"Co–O": 1.83, "Mn–O": 1.87, "Mg–O": 2.1}, "neighbours": {"Mg": "6 O (3 at 2.10 and 3 at 2.11 Å) [MgO₆ octahedron, angles 78 to 102°]", "Co1, Co2, Co3 and Co4": "6 O at 1.83 to 1.95 Å [CoO₆ octahedron, angles 82 to 102°]", "Co5": "6 O (3 at 1.88 and 3 at 1.92 Å) [CoO₆ octahedron, angles 83 to 97°]", "Mn": "6 O (3 at 1.87 and 3 at 1.93 Å) [MnO₆ octahedron, angles 83 to 96°]", "O1, O5 and O11": "3 Co at 1.89 to 1.95 Å and 1 Mg at 2.10 Å", "O2, O7 and O12": "2 Co at 1.91 to 1.92 Å, 1 Mn at 1.93 Å and 1 Mg at 2.11 Å", "O3, O8 and O10": "2 Co at 1.83 to 1.88 Å and 1 Mn at 1.87 Å", "O4, O6 and O9": "3 Co at 1.84 to 1.88 Å"}, "shortest_distances_of_other_pairs_Å": {"Mg–Co": 2.6, "Co–Co": 2.79, "Co–Mn": 2.8, "Mg–Mn": 3.71}, "lowest_mixture_of_other_formulas": [{"formula": "Co3O4", "space_group": "Fd-3m", "share_of_atoms": 0.614, "formation_energy_eV_per_atom": -1.294, "structure_is_from": "the Materials Project"}, {"formula": "MgMnO3", "space_group": "R-3", "share_of_atoms": 0.263, "formation_energy_eV_per_atom": -2.394, "structure_is_from": "the Materials Project"}, {"formula": "O2", "share_of_atoms": 0.123}], "energy_above_that_mixture_meV_per_atom": 130}, "structure": {"cell": {"a": 4.843, "b": 4.846, "c": 9.36, "alpha": 80.11, "beta": 85.14, "gamma": 60.02}, "sites": [["Mg", "1a", 0.0104, -0.008, -0.0014], ["Co", "1a", 0.0078, 0.5695, 0.261], ["Co", "1a", 0.0089, 0.0859, 0.7169], ["Co", "1a", 0.342, 0.9056, 0.2578], ["Co", "1a", 0.6727, 0.2396, 0.261], ["Co", "1a", 0.6756, 0.7461, 0.7362], ["Mn", "1a", 0.3423, 0.4138, 0.7335], ["O", "1a", 0.0031, 0.2687, 0.1498], ["O", "1a", 0.0106, 0.7285, 0.8408], ["O", "1a", 0.0086, 0.455, 0.6289], ["O", "1a", 0.0055, 0.8721, 0.3587], ["O", "1a", 0.3301, 0.6146, 0.1498], ["O", "1a", 0.3409, 0.2084, 0.3581], ["O", "1a", 0.3243, 0.0458, 0.8409], ["O", "1a", 0.3484, 0.7755, 0.6286], ["O", "1a", 0.6773, 0.5359, 0.3581], ["O", "1a", 0.6688, 0.1153, 0.6289], ["O", "1a", 0.6865, 0.9417, 0.1495], ["O", "1a", 0.6931, 0.3595, 0.8408]], "relaxed_in": "r²SCAN+U+rVV10 (U = 2.3 eV on Co and 1.7 eV on Mn)", "before_relaxation": {"source": "a calculated one from the Materials Project", "space_group": "P1", "cell": {"a": 4.927, "b": 4.936, "c": 9.978, "alpha": 82.83, "beta": 85.64, "gamma": 60.55}, "sites": [["Mg", "1a", 0, 0, 0], ["Co", "1a", 0.0039, 0.5928, 0.2504], ["Co", "1a", 0.0147, 0.0618, 0.7385], ["Co", "1a", 0.3334, 0.9249, 0.2503], ["Co", "1a", 0.6677, 0.2585, 0.2558], ["Co", "1a", 0.6806, 0.7256, 0.7511], ["Mn", "1a", 0.3474, 0.3919, 0.7507], ["O", "1a", 0.0065, 0.2723, 0.1486], ["O", "1a", 0.0075, 0.7162, 0.8508], ["O", "1a", 0.0109, 0.4294, 0.6517], ["O", "1a", 0.0292, 0.8721, 0.3497], ["O", "1a", 0.3052, 0.6521, 0.14], ["O", "1a", 0.3219, 0.2415, 0.3432], ["O", "1a", 0.3326, 0.0323, 0.8511], ["O", "1a", 0.3642, 0.7418, 0.6521], ["O", "1a", 0.6612, 0.5796, 0.3426], ["O", "1a", 0.676, 0.0767, 0.6517], ["O", "1a", 0.6833, 0.9501, 0.1495], ["O", "1a", 0.6931, 0.3554, 0.8512]]}}, "notes_on_the_results": {"notes": ["DFT reaches this structure both by itself and after a learned potential has taken the relaxation's first steps. No distortion of lower symmetry was looked for, except any that an order of spins or orbitals brings, so the crystal may be unstable against one.", "Through its 6 O, Mg shares a face with 1 Co, edges with 3 Co, and corners with 6 Co and 3 Mn. Through their 6 O, Co1, Co3 and Co4 each share edges with 1 Mg and 6 Co, and a corner with 1 Mg. Through its 6 O, Co2 shares a face with 1 Mg, and edges with 3 Co and 3 Mn. Through its 6 O, Co5 shares edges with 3 Co and 3 Mn, and corners with 3 Mg. Through its 6 O, Mn shares edges with 6 Co, and corners with 3 Mg.", "The strongest bonds, judged by their lengths, form layers, and the shortest contact between those is O–O at 2.95 Å.", "Another structure of this formula, one from the Materials Project in space group P1 too, lies 3 meV per atom above the crystal, which counts as a tie, and has nearly the same volume.", "The magnetic order is undecided, since the lowest states are too close to rank with confidence.", "Occupations of the d shells' natural orbitals, out of 1 for each spin, with U = 2.3 eV on Co and 1.7 eV on Mn: Co1, majority 1.00, 0.99 × 2, 0.55, 0.54 and minority 0.99 × 2, 0.44, 0.39, 0.19; Co2, majority 1.00, 0.99 × 2, 0.53 × 2 and minority 0.99 × 2, 0.43 × 2, 0.23; Co3, 0.99 × 2, 0.98, 0.35, 0.34 in both spins; Co4, majority 1.00, 0.99 × 2, 0.55, 0.54 and minority 0.99 × 2, 0.44, 0.39, 0.19. Other sites are left out.", "The electrons with a U may settle in several states, and this is the lowest that a search found in this cell.", "Whether the band gap is direct is left open, since the calculated cell is nearly 3 copies of a smaller one, whose bands it folds together."]}, "run_times": {"relaxation_and_ground_state": ["The learned potential PET-OMat, first guess at the structure, which DFT may not use (19 atoms): 11 s on 4 vCPUs (AMD EPYC).", "r²SCAN+U+rVV10 single point, 134 runs: from 9 s (19 atoms, 32 k-points, spin-polarised, light settings) to 3.3 min (19 atoms, 60 k-points, spin-polarised) on 16 vCPUs, summing to 97 min.", "r²SCAN+U+rVV10 search for the lowest filling of the orbitals, 6 runs (19 atoms, 18 k-points, spin-polarised, light settings): 66 s to 37 min each on 4 vCPUs, summing to 91 min.", "r²SCAN+U+rVV10 single point, 7 runs (19 atoms, 60 k-points, spin-polarised): 92 s to 6.3 min each on 16 vCPUs, summing to 24 min.", "r²SCAN+U+rVV10 relaxation, 22 runs (spin-polarised): from 21 s (19 atoms, 60 k-points, 2 steps) to 7.5 min (19 atoms, 108 k-points, 27 steps) on 16 vCPUs, summing to 39 min.", "r²SCAN+U+rVV10 single point with band energies, 3 runs (19 atoms, 224 k-points, spin-polarised): from 51 s (bands at 15 k-points) to 87 s (bands at 210 k-points) on 16 vCPUs (AMD EPYC), summing to 3.3 min.", "Together these used 49 vCPU-hours."]}}